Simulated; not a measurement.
{"formula": "Ba2ScO4", "space_group": "I4/mmm", "property": "pair of antisites", "of": {"defect": "Ba and Sc on each other's sites", "charge": 0}, "method": {"name": "r²SCAN supercell, relaxed in a fixed cell", "program": "dft", "known_error": "It wasn't checked against measurement; in our tests larger cells changed it by up to 0.52 eV, and may change it by more where the two atoms aren't neighbours or leave their sites."}, "notes": ["The remaining notes are on the crystal's structure and ground state.", "r²SCAN can give a metal moments that are too large, or that the real one lacks, and can choose the wrong order."], "caution": "The crystal's structure or ground state is in some doubt; see the notes after the results.", "values": {"energy_to_exchange_two_nearby_atoms_eV": null}, "structure": {"cell": {"a": 4.175, "c": 13.335}, "sites": [["Ba", "4e", 0, 0, 0.3579], ["Sc", "2a", 0, 0, 0], ["O", "4c", 0, 0.5, 0], ["O", "4e", 0, 0, 0.1591]], "relaxed_in": "r²SCAN", "starting_structure": "a calculated one from the Open Quantum Materials Database"}, "ground_state": {"method": "r²SCAN", "program": "dft", "energy_above_hull_meV_per_atom": 57, "magnetic_order": "ferromagnetic"}, "notes_on_the_results": {"notes": ["Its energy isn't settled. One Ba lies 5.6 Å away, about as far as the supercell reaches, yet its bond to one O, which is 4.7 Å from the defect, goes from 2.96 to 3.36 Å. So the distortion may be that of the defect and its copies together, and a lone one's may differ. In a supercell of 49 atoms that repeats every 9.3 Å, the calculation gave 2.08 eV for the exchange of Ba–Sc (3.51 Å). The cell's net moment changed by −2.08 μB. A lone swap's energy in this crystal may be very different, so nothing here counts as a value. A learned potential (PET-OMat) gave DFT its first guess.", "The remaining notes are on the crystal's structure and ground state.", "The crystal's carriers and moments are those of holes in its anions' p bands. A functional without exact exchange spreads such holes too far, and so can a hybrid on the same symmetric structure. A real crystal would probably trap them, on single anions or in bonds between two, and not be a magnetic metal."]}, "run_times": {"this_property": ["The learned potential PET-OMat, relaxations of a supercell with an antisite pair (49 atoms, 1 defect position): 31 s on 16 vCPUs (AMD EPYC).", "r²SCAN relaxation in a fixed cell, 2 runs (49 atoms, 24 k-points, spin-polarised): 2.0 min (7 steps) and 4.1 min (18 steps) on 16 vCPUs (AMD EPYC).", "r²SCAN single point, 4 runs (spin-polarised): from 40 s (49 atoms, 24 k-points) to 6.7 min (49 atoms, 180 k-points) on 16 vCPUs (AMD EPYC), summing to 9.2 min.", "r²SCAN single point (7 atoms, 168 k-points, spin-polarised): 14 s on 4 vCPUs (AMD EPYC).", "Together these used 4.3 vCPU-hours.", "Its runs, timed or not, include those on the perfect crystal."]}}